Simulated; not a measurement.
{"formula": "Sc4RhBi", "space_group": "P2_1/m", "property": "relaxed structure and formation energy", "method": {"name": "r²SCAN", "program": "our DFT code", "known_error": "On alloys and other crystals with few anions or none in our tests, it missed measured formation enthalpies by 0.05 eV per atom and volumes by 1.5% on average. Its competing phases and elements may have used any of our builds. Put on one zero, their energies agreed within 0.13 meV per atom in nine of ten, but about one magnetic run in fifty ended in another state."}, "notes": ["A learned potential took the relaxation's first steps, and DFT finished it. No distortion of lower symmetry was looked for, except any that an order of spins or orbitals brings, so the crystal may be unstable against one.", "The values with spin–orbit coupling rest on a further run, with no atom moved and the spins started along c. All the others leave it out. In our tests on six compounds, our DFT code and VASP differed by 0.01 eV per atom on average in the coupling's effect on the formation energy.", "The hull is built from a list of measured and predicted phases of these elements, in the same method. Most of those were relaxed by a learned potential and then loosely by DFT, which in a few left the potential's cell as it was.", "In our tests the cohesive energies of 22 transition metals missed by 0.4 eV per atom on average, and a compound carries its elements' errors in proportion.", "Without spin–orbit coupling, which lowers free atoms of Tl, Pb, Bi and Po, the cohesive energy is too high.", "The states at the Fermi level are averaged over about 0.1 eV.", "A label such as Sc1 counts that element's sites, in the structure's order.", "The formation energy is relative to hcp Sc (ferromagnetic in r²SCAN, unlike the real metal; the moments lower that metal by about 40 meV per Sc atom), fcc Rh and rhombohedral Bi.", "Our list of phases has no other structure of this formula, so none was compared.", "r²SCAN can give a metal moments that are too large, or that the real one lacks, and can choose the wrong order."], "caution": "Some of these results are doubtful; see the notes after them.", "structure": {"cell": {"a": 5.472, "b": 6.132, "c": 8.091, "beta": 99.7}, "sites": [["Sc", "2e", 0.127, 0.25, 0.0496], ["Sc", "2e", 0.815, 0.25, 0.66], ["Sc", "4f", 0.3406, 0.5057, 0.7575], ["Rh", "2e", 0.6296, 0.25, 0.968], ["Bi", "2e", 0.2335, 0.25, 0.4253]], "relaxed_in": "r²SCAN", "before_relaxation": {"source": "a calculated one from the Alexandria database", "space_group": "P2_1/m", "cell": {"a": 5.361, "b": 6.178, "c": 8.189, "beta": 99.9}, "sites": [["Sc", "2e", 0.1378, 0.25, 0.0506], ["Sc", "2e", 0.7938, 0.25, 0.6618], ["Sc", "4f", 0.3233, 0.5075, 0.756], ["Rh", "2e", 0.6406, 0.25, 0.9624], ["Bi", "2e", 0.2263, 0.25, 0.4249]]}}, "values": {"formation_energy_eV_per_atom": -0.624, "energy_above_hull_meV_per_atom": 77, "cohesive_energy_eV_per_atom": 4.6, "band_gap_eV": 0.0, "states_at_fermi_level_per_eV_per_atom": 0.65, "unenhanced_sommerfeld_coefficient_mJ_per_K2_per_mol_of_atoms": 1.54, "density_g_per_cm3": 6.1, "volume_Å3_per_atom": 22.3, "magnetic_order": "ferromagnetic", "kind_of_order_is_decided_in_this_method": false, "net_moment_μB_per_formula_unit": 1.8, "formation_energy_with_spin_orbit_eV_per_atom": -0.606, "band_gap_with_spin_orbit_eV": 0.0, "states_at_fermi_level_with_spin_orbit_per_eV_per_atom": 0.67, "dimensions_of_bonding": 3, "is_polar": false, "nearest_neighbours_Å": {"Sc–Rh": 2.64, "Sc–Bi": 3.0}, "neighbours": {"Sc1": "4 Rh (1 at 2.69, 1 at 2.93 and 2 at 3.36 Å), 1 Bi at 3.00 Å and 9 Sc at 3.22 to 3.55 Å", "Sc2": "1 Rh at 2.84 Å, 4 Bi (2 at 3.14, 1 at 3.21 and 1 at 3.42 Å) and 7 Sc at 3.24 to 3.66 Å", "Sc3": "2 Rh at 2.64 and 2.66 Å (81° apart), 8 Sc at 3.00 to 3.66 Å and 3 Bi (1 at 3.08, 1 at 3.32 and 1 at 3.57 Å)", "Rh": "9 Sc (7 at 2.64 to 2.93 and 2 at 3.36 Å)", "Bi": "11 Sc at 3.00 to 3.57 Å"}, "shortest_distances_of_other_pairs_Å": {"Rh–Rh": 3.45}, "lowest_mixture_of_other_formulas": [{"formula": "Sc2Bi", "space_group": "P4/nmm", "share_of_atoms": 0.452, "formation_energy_eV_per_atom": -0.66, "structure_is_by_analogy": true}, {"formula": "Sc50Rh13Bi3", "space_group": "Fm-3", "share_of_atoms": 0.355, "formation_energy_eV_per_atom": -0.549, "structure_is_by_analogy": true}, {"formula": "ScRh", "space_group": "Pm-3m", "share_of_atoms": 0.194, "formation_energy_eV_per_atom": -1.075, "structure_is_from": "the Materials Project"}], "energy_above_that_mixture_meV_per_atom": 77}, "notes_on_the_results": {"notes": ["The magnetic order is undecided, since the lowest states are too close to rank with confidence."]}, "run_times": {"relaxation_and_ground_state": ["The learned potential PET-MAD, first guess at the structure, which DFT may not use (12 atoms): 13 s on 4 vCPUs (AMD EPYC).", "Our DFT code, r²SCAN single point, 2 runs (12 atoms): 19 s (126 k-points, light settings) and 31 s (36 k-points, spin-polarised) on 4 vCPUs (AMD EPYC).", "Our DFT code, r²SCAN single point, 25 runs (spin-polarised): from 15 s (12 atoms, 140 k-points, light settings) to 1.8 min (24 atoms, 72 k-points, light settings) on 16 vCPUs (AMD EPYC), summing to 19 min.", "Our DFT code, r²SCAN relaxation, 2 runs (spin-polarised, 6 steps): 69 s (12 atoms, 144 k-points) and 83 s (24 atoms, 72 k-points) on 16 vCPUs (AMD EPYC).", "Our DFT code, r²SCAN single point with band energies (12 atoms, 336 k-points, bands at 226 k-points, spin-polarised): 68 s on 16 vCPUs (AMD EPYC).", "Our DFT code, r²SCAN single point with density of states (12 atoms, 72 k-points, 576-point k-mesh for the density of states, spin-polarised): 64 s on 16 vCPUs (Intel Xeon).", "Our DFT code, r²SCAN+SOC single point with density of states (12 atoms, 72 k-points, 576-point k-mesh for the density of states): 1.8 min on 16 vCPUs (AMD EPYC).", "Together these used 6.9 vCPU-hours."]}}